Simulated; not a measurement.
{"formula": "MnPd3", "space_group": "I4/mmm", "property": "dilute substitutional solute", "of": {"solute": "Sn"}, "method": {"name": "r²SCAN supercell, relaxed in a fixed cell and corrected for its strain", "program": "dft", "known_error": "In pure non-magnetic metals, plain r²SCAN missed 22 measured heats of solution by 0.13 eV on average and up to 0.5, 32 changes of volume by 0.6 Å³ and up to 3.8, with transition metals' the worst, and 18 bindings with a vacancy by 0.07 eV and up to 0.2, and all three heats at saturation were 0.3 to 0.7 eV too high; no compound was checked; no magnet was checked in this functional."}, "notes": ["One atom of Sn took the place of one of Mn or Pd in an antiferromagnetic supercell of 80 atoms that repeats every 8.7 Å, and the atoms were relaxed in the fixed cell. Each of four unlike sites was calculated.", "An element's sites are numbered in the order in which the structure lists them.", "The remaining notes are on the crystal's structure and ground state.", "r²SCAN can give a metal moments that are too large, or that the real one lacks, and can choose the wrong order."], "values": {"replaces": "Mn", "heat_of_solution_from_its_element_eV": -1.77, "chemical_potential_of_the_replaced_atom_for_that_heat_from_its_element_eV": -1.28, "heat_of_solution_at_saturation_eV": 0.06, "change_of_volume_Å3_per_solute_atom": 4.8}, "structure": {"cell": {"a": 3.897, "c": 15.654}, "sites": [["Mn", "4e", 0, 0, 0.1243], ["Pd", "4c", 0, 0.5, 0], ["Pd", "4d", 0, 0.5, 0.25], ["Pd", "4e", 0, 0, 0.3749]], "relaxed_in": "r²SCAN", "starting_structure": "a measured one from the Crystallography Open Database"}, "ground_state": {"method": "r²SCAN", "program": "dft", "energy_above_hull_meV_per_atom": 0, "magnetic_order": "antiferromagnetic"}, "notes_on_the_results": {"notes": ["Its heat of solution on Mn is −1.77 eV, counted from grey Sn (space group Fd-3m), so dissolving it gives off heat. That is for the growth of the host that favours the solute most, with a chemical potential, counted from the element at 0 K, of −1.28 eV for Mn, in equilibrium with solid Mn₃Pd₁₁ from our own calculations. The heat would be −1.48 eV on Pd1, −1.26 eV on Pd3 and −1.25 eV on Pd2, in the growth that favours each. So those differences needn't be site preferences. The Sn prefers the site of Mn to that of Pd1 by 0.32 eV where the host is grown poorest in Mn, and the site of Mn to that of Pd1 by 0.17 eV where it is poorest in Pd. At saturation the heat on Mn is 0.06 eV, with chemical potentials, counted from the elements at 0 K, of −1.82 eV for Sn and −1.28 eV for Mn, in equilibrium with solid Pd₃Sn from the Materials Project. The higher the heat at saturation, the less dissolves. r²SCAN puts grey tin about 0.1 eV too low beside the metal, which raises a heat that is counted from it.", "With the Sn on Mn, relaxing moves the nearest atoms: 12 Pd by 0.03 Å outwards. The Sn stays on the site, and as nearest neighbours has 12 Pd at 2.79 Å. By the cell's stress and the host's bulk modulus, each atom of Sn would swell the crystal by 4.8 Å³, or 33% of a mean atom's volume. The Sn itself has next to no moment. The cell has a net moment of 5.57 μB.", "On Pd1 the Sn would change the volume by +5.0 Å³, and has 8 Pd at 2.73 Å and 4 Mn at 2.91 Å. On Pd3 it would change the volume by +5.1 Å³, and has 8 Pd at 2.73 Å and 4 Mn at 2.90 Å. On Pd2 it would change the volume by +5.0 Å³, and has 8 Pd at 2.74 Å and 4 Mn at 2.90 Å.", "No site between the atoms was calculated. Each cell was relaxed again after the Sn had been pushed 0.3 Å off its place, so that no symmetry could hold it. That gained no more than 0.02 eV. A lower form may still have been missed. Zero-point motion and the entropy of vibrations are left out."]}, "run_times": {"this_property": ["Choice of a supercell: 2 s on 16 vCPUs (AMD EPYC).", "r²SCAN single point (16 atoms, 700 k-points, spin-polarised): 3.2 min on 16 vCPUs (AMD EPYC).", "r²SCAN single point, 3 runs (spin-polarised): from 3.3 min (16 atoms, 700 k-points) to 13 min (80 atoms, 140 k-points) on 16 vCPUs (AMD EPYC), summing to 20 min.", "r²SCAN single point, 3 runs (80 atoms, 140 k-points, spin-polarised): 11 to 15 min each on 32 vCPUs (Intel Xeon), summing to 40 min.", "r²SCAN relaxation in a fixed cell, 12 runs (80 atoms, 18 k-points, spin-polarised): from 3.9 min to 5.8 min (both of those: 5 steps) on 16 vCPUs, summing to 56 min.", "Together these used 42 vCPU-hours.", "Its runs, timed or not, include those on the perfect crystal, but not any shared ones behind its elements' energies and its competing phases."]}}